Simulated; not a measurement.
{"formula": "VTe2", "space_group": "R3m", "property": "one free layer's structure and bands, and the energy to peel it off the crystal", "method": {"name": "r²SCAN+rVV10, with HSE06 for the gap that is marked so", "program": "dft", "known_error": "Layers with moments or a Hubbard U are all but untested against measurement, and in our tests of r²SCAN+rVV10 on others its exfoliation energies lay within the wide scatter of measurements for three crystals and 35% under the one measurement for a fourth, the gaps of 11 monolayers were on average a fifth narrower than tunnelling spectra give on a substrate (which itself narrows them), and the ionisation energies of three dichalcogenides were within 0.15 eV of the usual values on a substrate, so that with the narrow gaps their affinities came out 0.4 to 0.6 eV too large, while wide-gap BN's ionisation energy was 1.5 eV too small. Those tests were all without HSE06."}, "notes": ["Those differ slightly, which adds to the error of any difference between the runs, and can by itself fail a check.", "The layer's other figures leave out spin–orbit coupling.", "The free layer keeps the order of spins that it has within the crystal, though the crystal as a whole is antiferromagnetic, and no other was tried.", "The shortest contact between the crystal's layers is Te–Te.", "The layer was relaxed with about 14 Å of vacuum between its images, keeping its symmetry, and wasn't tested for distortions or unstable vibrations. Its cell is converged to about 0.3% by its stress, with any steps made between relaxations in fixed cells.", "The space group and the ground state are the bulk crystal's, as are the sizes of the errors in the later notes, though their warnings about the method hold for the layer too.", "The remaining notes are on the crystal's structure and ground state.", "r²SCAN+rVV10 can give a metal moments that are too large, or that the real one lacks, and can choose the wrong order."], "caution": "Some of these results are doubtful; see the notes after them.", "values": {"exfoliation_energy_meV_per_Å2": 21.7, "exfoliation_energy_meV_per_atom": 82, "layer_band_gap_eV": 0.35, "layer_gap_is_direct": false, "layer_least_direct_gap_within_one_spin_eV": 0.48, "layer_valence_top_at": "Γ", "layer_conduction_bottom_at": "K", "layer_band_gap_hse06_eV": 0.61, "layer_band_gap_with_spin_orbit_eV": 0.21, "layer_ionisation_energy_eV": 5.32, "layer_electron_affinity_eV": 4.97, "layer_magnetic_order": "ferromagnetic", "layer_net_moment_μB_per_formula_unit": 1.0, "layer_thickness_between_outermost_nuclei_Å": 3.47, "layer_strain_when_freed_percent": -0.3, "layer_spacing_in_the_crystal_Å": 6.92, "shortest_contact_between_layers_Å": 4.04}, "structure": {"free_layer": {"layer_group_in_its_standard_setting": "p-6m2", "cell": {"a": 3.601, "b": 3.601, "gamma": 120.0}, "columns": ["element", "x", "y", "height_Å", "moment_within_its_sphere_μB"], "atoms": [["V", 0.0, 0.0, 0.0, 1.21], ["Te", 0.6667, 0.3333, -1.734, -0.12], ["Te", 0.6667, 0.3333, 1.734, -0.12]], "relaxed_in": "r²SCAN+rVV10"}, "bulk_crystal": {"cell": {"a": 3.613, "c": 20.772}, "sites": [["V", "3a", 0, 0, 0], ["Te", "3a", 0, 0, 0.2502], ["Te", "3a", 0, 0, 0.4168]], "relaxed_in": "r²SCAN+rVV10", "starting_structure": "a calculated one from the Open Quantum Materials Database"}}, "ground_state": {"method": "r²SCAN+rVV10", "program": "dft", "energy_above_hull_meV_per_atom": 136, "magnetic_order": "antiferromagnetic", "kind_of_order_is_decided_in_this_method": false}, "notes_on_the_results": {"notes": ["The edges of the layer's gap belong to opposite spins.", "Where the edges lie is less sure than the gap, since other valleys may come close.", "In HSE06, by the DFT code, at the same positions and without spin–orbit coupling, the layer's gap is 0.61 eV. The crystal's gap in HSE06 is 0.40 eV.", "In the DFT code's r²SCAN+rVV10, the layer's gap is 0.21 eV with spin–orbit coupling and 0.35 eV without. The gaps alone don't show whether it has inverted the bands. The run with the coupling was started with the spins along the layer's normal.", "r²SCAN can give a metal moments that the real one lacks, so the layer's may be false, and so may the gap that it has with them.", "The remaining notes are on the crystal's structure and ground state.", "The crystal lies 136 meV per atom above another structure of this formula, one built by analogy with a form of MnTe₂, in space group Pa-3.", "Another structure of this formula, one from the Materials Project in space group P-3m1, lies 33 meV per atom below the crystal.", "The magnetic order is undecided, since the lowest states are too close to rank with confidence.", "The V ions lie on a symmetry axis and, by a rough count from the net moment, may have their d level partly filled, and no run started from a Jahn–Teller distortion that alternates from ion to ion. So r²SCAN+rVV10 could have missed a gap that needs such a distortion, or an order of the orbitals or charges.", "The ground state's bands, in r²SCAN+rVV10, touch or overlap only slightly, and that functional can close a real gap."]}, "run_times": {"this_property": ["r²SCAN+rVV10 single point, 2 runs (6 atoms, 1,125 k-points, spin-polarised): 25 to 46 s each on 16 vCPUs (AMD EPYC).", "r²SCAN+rVV10 single point, 2 runs (3 atoms, spin-polarised, cell with vacuum): 12 s (81 k-points) and 14 s (225 k-points) on 4 vCPUs (AMD EPYC).", "r²SCAN+rVV10 relaxation in a fixed cell, 3 runs (3 atoms, 225 k-points, spin-polarised, cell with vacuum): from 19 s (3 steps) to 20 s (4 steps) on 4 vCPUs (AMD EPYC), summing to 58 s.", "r²SCAN+rVV10 single point with band energies, 5 runs (3 atoms, spin-polarised, cell with vacuum): from 13 s (81 k-points, bands at 19 k-points) to 31 s (81 k-points, bands at 76 k-points) on 4 vCPUs (AMD EPYC), summing to 1.7 min.", "HSE06 single point with band energies, 2 runs (spin-polarised): 35 s (3 atoms, 72 k-points, bands at 3 k-points, cell with vacuum) and 65 s (6 atoms, 121 k-points, bands at 5 k-points) on 16 vCPUs (AMD EPYC).", "PBEsol+U single point, 2 runs (16 k-points, spin-polarised): 5 s (3 atoms, cell with vacuum) and 8 s (6 atoms) on 4 vCPUs (AMD EPYC).", "PBEsol+U search for the lowest filling of the orbitals, 2 runs (16 k-points, spin-polarised, light settings): 34 s (3 atoms, cell with vacuum) and 59 s (6 atoms) on 4 vCPUs (AMD EPYC).", "PBEsol+U single point, 3 runs (3 atoms, 16 k-points, spin-polarised, cell with vacuum): 6 to 7 s each on 4 vCPUs (AMD EPYC), summing to 20 s.", "HSE06 single point, 2 runs (spin-polarised): 28 s (3 atoms, 72 k-points, cell with vacuum) and 35 s (6 atoms, 121 k-points) on 16 vCPUs (AMD EPYC).", "PBEsol+U single point, 3 runs (6 atoms, 16 k-points, spin-polarised): 7 to 13 s each on 4 vCPUs (AMD EPYC), summing to 30 s.", "r²SCAN+rVV10+SOC single point with band energies (3 atoms, 98 k-points, bands at 15 k-points, cell with vacuum): 23 s on 4 vCPUs (AMD EPYC).", "r²SCAN+rVV10+SOC single point with band energies (3 atoms, 98 k-points, with a search for the band edges over many further k-points, cell with vacuum): 9 s on 16 vCPUs (AMD EPYC).", "Together these used 89 vCPU-minutes."]}}